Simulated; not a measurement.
{"formula": "YAu2Ga4", "space_group": "Pnma", "property": "plasma frequency and Fermi velocity", "method": {"name": "r²SCAN", "program": "The DFT code and BoltzTraP2 26.3.1", "known_error": "In our tests on 28 metals, its plasma frequencies missed the measured ones by 13% in the median and were mostly too high, most of all in the magnets Fe and FeSn, at 1.7 and 2.6 times the measured."}, "notes": ["BoltzTraP2 interpolated the bands from 3432 irreducible k-points. The sums over the Fermi surface are at 300 K, without spin–orbit coupling. The plasma frequency is Drude's, unscreened. All electrons are taken to have one mean free path λ, which isn't calculated. Correlations that make electrons heavier are left out."], "structure": {"cell": {"a": 17.104, "b": 4.359, "c": 6.927}, "sites": [["Y", "4c", 0.1426, 0.25, 0.0222], ["Au", "4c", 0.2136, 0.25, 0.5378], ["Au", "4c", 0.4681, 0.25, 0.7444], ["Ga", "4c", 0.0623, 0.25, 0.4623], ["Ga", "4c", 0.3132, 0.25, 0.2383], ["Ga", "4c", 0.3171, 0.25, 0.8296], ["Ga", "4c", 0.4611, 0.25, 0.3627]], "relaxed_in": "r²SCAN", "starting_structure": "a calculated one from the Alexandria database"}, "values": {"plasma_frequency_eV": 3.39, "rms_fermi_velocity_1e5_m_per_s": 5.9, "resistivity_times_mean_free_path_1e-16_ohm_m2": 26.9, "lowest_plasma_frequency_eV": 2.4, "highest_plasma_frequency_eV": 4.65, "resistivity_times_mean_free_path_along_best_axis_1e-16_ohm_m2": 14.7, "resistivity_times_mean_free_path_along_worst_axis_1e-16_ohm_m2": 49.1}, "ground_state": {"method": "r²SCAN", "program": "dft", "energy_above_hull_meV_per_atom": 8, "magnetic_order": "none"}, "notes_on_the_results": {"notes": ["The plasma frequency is 4.65 eV along b, 2.67 along c and 2.40 along a, with a root mean square of 3.39. On their own k-mesh, these sums have 0.23 states per eV and atom at the Fermi level.", "The resistivity times λ is 14.7 × 10⁻¹⁶ Ω m² along b, 43.2 along c and 49.1 along a, with a harmonic mean of 26.9."]}, "run_times": {"this_property": ["r²SCAN single point with band energies, 16 runs (28 atoms, 100 k-points): from 49 s (bands at 36 k-points) to 5.2 min (bands at 320 k-points) on 16 vCPUs, summing to 47 min.", "BoltzTraP2, band interpolation and Boltzmann transport, 5 runs (28 atoms, 11 bands): from 3 s (36 irreducible k-points) to 12 s (1,325 irreducible k-points) on 4 vCPUs (AMD EPYC), summing to 29 s.", "BoltzTraP2, band interpolation and Boltzmann transport (28 atoms, 11 bands, 3,432 irreducible k-points): 42 s on 32 vCPUs (Intel Xeon).", "Together these used 13 vCPU-hours."]}}